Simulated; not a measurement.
{"formula": "Sc4IrIn3", "space_group": "P4/mmm", "property": "orbital make-up of the electronic states", "method": {"name": "r²SCAN, with Löwdin's projections of the states", "program": "our DFT code", "known_error": "In our tests on 61 crystals, our DFT code and VASP agreed within 0.05 eV on a centre and 1 point on a share nine times in ten, but another choice of orbitals often changes a share by 10 to 60% of itself, and typically moves a centre by 0.1 eV, or by 0.3 for an early metal's d and 0.7 for a metal's p."}, "notes": ["Our DFT code projects the states on free atoms' orbitals, made orthogonal by Löwdin's method, and our own script averages over energy, so counts and shares are approximate.", "A shell's centre is the mean energy of the middle 80% of its filled states, over all its element's atoms, and its marks are the means around their 10% and 90% points. Its count includes its share of the bonds, so a formally empty shell has one too.", "Energies are from the Fermi level, and states are counted down to −12 eV, or −17 for Sc 3d, In 5s and In 5p. A shell may have gaps between its marks, so its centre is a mean and needn't be a level. Weight in a distant band can pull a mark far out, and the centre too.", "Densities of states are of both spins, and are converged to about 5%, except beside narrow peaks and in dips. Those at the Fermi level are averaged over about 0.1 eV, so beside a steep edge they take in its tail.", "The rest of the states lies in shells that aren't named, such as most elements' outer s, or in no orbital, as between the atoms. Most metals' empty p shells aren't projected on, so their neighbours' counts and shares take in part of that weight.", "The d shell of Sc is wide enough to take in part of the neighbours' states, so its weight in the filled states and at the Fermi level can be too high.", "These states are calculated without spin–orbit coupling, which would split In 5p and Ir 5d.", "The remaining notes are on the crystal's structure and ground state.", "r²SCAN can give a metal moments that are too large, or that the real one lacks, and can choose the wrong order."], "caution": "The crystal's structure or ground state is in some doubt; see the notes after the results.", "structure": {"cell": {"a": 3.162, "c": 16.715}, "sites": [["Sc", "2g", 0, 0, 0.0992], ["Sc", "2g", 0, 0, 0.3673], ["Ir", "1c", 0.5, 0.5, 0], ["In", "1d", 0.5, 0.5, 0.5], ["In", "2h", 0.5, 0.5, 0.2368]], "relaxed_in": "r²SCAN", "starting_structure": "a calculated one from the Alexandria database"}, "values": {"filled_shells": {"Sc 3d": {"electrons_per_atom": 1.9, "centre_eV": -2.03, "lower_mark_eV": -4.9, "upper_mark_eV": -0.3}, "Ir 5d": {"electrons_per_atom": 8.1, "centre_eV": -3.48, "lower_mark_eV": -4.6, "upper_mark_eV": -2.2}, "In 5s": {"electrons_per_atom": 1.1, "centre_eV": -5.92, "lower_mark_eV": -8.2, "upper_mark_eV": -2.7}, "In 5p": {"electrons_per_atom": 2.5, "centre_eV": -2.59, "lower_mark_eV": -6.4, "upper_mark_eV": -0.7}}, "states_at_the_fermi_level_per_eV_per_atom": 0.46, "mean_states_per_eV_per_atom_in_ranges_from_the_fermi_level": {"−1.5 to 0 eV": 0.53, "−0.3 to 0 eV": 0.43, "0 to 0.3 eV": 0.75, "0 to 1.5 eV": 0.88}, "shares_at_the_fermi_level_percent": {"Sc 3d": 68, "In 5p": 15, "Ir 5d": 8, "In 5s": 2, "the rest": 8}, "states_at_the_fermi_level_per_eV_per_atom_of_its_element": {"Sc 3d": 0.62, "Ir 5d": 0.3, "In 5s": 0.022, "In 5p": 0.18}}, "ground_state": {"method": "r²SCAN", "program": "our DFT code", "energy_above_hull_meV_per_atom": 5, "magnetic_order": "antiferromagnetic", "kind_of_order_is_decided_in_this_method": false}, "notes_on_the_results": {"notes": ["Within 1.5 eV of the Fermi level the density of states, per eV and atom and averaged over about 0.1 eV, is highest (1.20) at +1.40 eV. Within 1.5 eV of the Fermi level it is lowest (0.42) at −0.15 eV.", "The remaining notes are on the crystal's structure and ground state.", "The magnetic order is undecided, since the lowest states are too close to rank with confidence."]}, "run_times": {"this_property": ["Our DFT code, r²SCAN single point with density of states (8 atoms, 363 k-points, 1,764-point k-mesh for the density of states, spin-polarised): 54 s on 16 vCPUs (AMD EPYC)."]}}